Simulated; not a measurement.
{"formula": "TaV2Pd8", "space_group": "C2/m", "property": "magnetic ground state among collinear orders", "method": {"name": "r²SCAN", "program": "dft", "known_error": "On metals of V to Ni other than oxides and halides in our tests, it told rightly whether a magnet has a net moment or is an antiferromagnet in 82 of 96, made strong magnets' net moments 14% too large on average, and gave moments to 13 of 22 that have no magnetic order. Its competing phases and elements may have used any of our builds. Put on one zero, their energies agreed within 0.13 meV per atom in nine of ten, but about one magnetic run in fifty ended in another state."}, "notes": ["The moments are spins alone, and a site's is that within a sphere whose radius is about 0.4 of its atom's shortest bond.", "A label such as Pd3 counts that element's sites, in the structure's order.", "The values with spin–orbit coupling rest on a further run, with no atom moved and the spins started along c. All the others leave it out.", "Plain r²SCAN's moments in the antiferromagnetic metals that we tested were about right where the measured ones are large, but 1 to 2 μB too high where those are about 2 μB or less. Plain r²SCAN also gives moments, small or large, to many metals that have no magnetic order."], "caution": "Some of these results are doubtful; see the notes after them.", "values": {"magnetic_order": "antiferromagnetic", "kind_of_order_is_decided_in_this_method": true, "net_moment_μB_per_formula_unit": 0.0, "site_moments_μB": {"Ta": [0.03, -0.03], "V": [1.77, -1.77], "Pd3": [0.04, -0.04]}, "with_spin_orbit": {"sizes_of_spin_moments_μB": {"V": 1.77}}, "without_it_on_the_same_k_points": {"sizes_of_spin_moments_μB": {"V": 1.77}}, "list_of_orders": [{"order": "the ground state's order (spins opposed in half of the V–V pairs at 2.86 Å, half at 4.73 Å, none at 6.00 Å, all at 6.21 Å and half at 6.23 Å)", "energy_meV_per_magnetic_atom": -16.8}, {"order": "spins opposed in half of the V–V pairs at 2.86 Å, half at 4.73 Å, all at 6.00 Å, all at 6.21 Å and half at 6.23 Å", "energy_meV_per_magnetic_atom": -16.2}, {"order": "spins opposed in half of the V–V pairs at 2.86 Å, half at 4.73 Å, all at 6.00 Å, none at 6.21 Å and half at 6.23 Å", "energy_meV_per_magnetic_atom": -15.1}, {"order": "spins opposed in half of the V–V pairs at 2.86 Å, half at 4.73 Å, none at 6.00 Å, none at 6.21 Å and half at 6.23 Å", "energy_meV_per_magnetic_atom": -13.8}, {"order": "parallel spins", "energy_meV_per_magnetic_atom": 0}, {"order": "spins opposed in all of the V–V pairs at 2.86 Å, all at 4.73 Å, all at 6.00 Å, none at 6.21 Å and all at 6.23 Å", "energy_meV_per_magnetic_atom": 36}]}, "structure": {"cell": {"a": 14.035, "b": 3.913, "c": 6.221, "beta": 106.73}, "sites": [["Ta", "2a", 0, 0, 0], ["V", "4i", 0.278, 0, 0.3575], ["Pd", "4i", 0.0986, 0, 0.4526], ["Pd", "4i", 0.1813, 0, 0.9165], ["Pd", "4i", 0.3604, 0, 0.8108], ["Pd", "4i", 0.4558, 0, 0.2687]], "relaxed_in": "r²SCAN", "starting_structure": "a calculated one from the Alexandria database"}, "ground_state": {"method": "r²SCAN", "program": "dft", "energy_above_hull_meV_per_atom": 37}, "notes_on_the_results": {"notes": ["By their coarse meshes of k-points, the list's energies can be several meV off.", "Spins are opposed in half of the V–V pairs at 2.90 Å and in all at 3.91 Å. The spins form alternating (1 1 −1) layers, 3.3 Å apart.", "This is the lowest state found from 13 collinear starts. The list's distances and energies, per V, are from rougher runs with fewer k-points, on the structure relaxed from parallel spins. With the two compared states relaxed and with the full k-points, this state lies 23 meV per V below parallel spins. The list leaves out further states, from −8.9 up.", "By our own fit to the orders' energies, the couplings compete. So a non-collinear order, which this search leaves out, is likely to be lower.", "In its magnetic order, a distortion shifts atoms by up to 0.02 Å, which is averaged out in the structure that is given."]}}